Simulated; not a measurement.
{"formula": "Na4Al3Ge3O12I", "space_group": "P-43n", "property": "band gap under pressure", "method": {"name": "r²SCAN, from cells of slightly less and more volume with the shape and atoms relaxed, at 0 K", "program": "dft", "known_error": "In our tests of r²SCAN on nine mostly stiff crystals without moments, the gap's dE/d ln V was on average 1.0 eV from the measured one and its dE/dP 7 meV per GPa, though a soft crystal's error per GPa can be many times that."}, "notes": ["The slopes leave out spin–orbit coupling, which can change them.", "The remaining notes are on the crystal's structure and ground state.", "The gap in r²SCAN is typically 20 to 30% too narrow, by our tests.", "With spin–orbit coupling a gap in r²SCAN is usually too narrow, so it needn't be nearer the real one than the gap without."], "caution": "The crystal's structure or ground state is in some doubt; see the notes after the results.", "structure": {"cell": {"a": 9.174}, "sites": [["Na", "8e", 0.193, 0.193, 0.193], ["Al", "6c", 0.25, 0.5, 0], ["Ge", "6d", 0.25, 0, 0.5], ["O", "24i", 0.0641, 0.3542, 0.6464], ["I", "2a", 0, 0, 0]], "relaxed_in": "r²SCAN", "starting_structure": "a measured one from the Crystallography Open Database"}, "values": {"gap_slope_with_pressure_meV_per_GPa": 76.4, "gap_slope_with_log_volume_eV": -4.43, "least_direct_gap_slope_with_log_volume_eV": -4.43, "hydrostatic_bulk_modulus_GPa": 57.9}, "ground_state": {"method": "r²SCAN", "program": "dft", "energy_above_hull_meV_per_atom": 0, "band_gap_eV": 4.15, "band_gap_with_spin_orbit_eV": 3.89, "magnetic_order": "none"}, "notes_on_the_results": {"notes": ["With 2% less and more volume (steps of 0.02 in ln V), and the shape and atoms relaxed, the pressure changes by +1.21 and −1.11 GPa, which is a bulk modulus of 57.9 GPa.", "The r²SCAN gap changes by +87 meV when squeezed and by −91 meV when stretched, so dE/d ln V is −4.43 eV and dE/dP is 76.4 meV per GPa.", "The gap stays direct, so the least direct gap has nearly the same slope.", "The remaining notes are on the crystal's structure and ground state.", "The ground state's band edges weren't searched for again with spin–orbit coupling, so its gap with that may be too wide."]}, "run_times": {"this_property": ["r²SCAN relaxation in a fixed cell, 3 runs (46 atoms, 54 k-points): from 20 s (1 step) to 54 s (4 steps) on 16 vCPUs (AMD EPYC), summing to 1.9 min.", "r²SCAN single point with band energies, 3 runs (46 atoms, 3×3×3 k-mesh, bands at 6 k-points): 12 to 14 s each on 16 vCPUs (AMD EPYC), summing to 39 s.", "Together these used 41 vCPU-minutes."]}}